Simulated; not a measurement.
{"formula": "XeTe4O4F20", "space_group": "P-1", "property": "Bader charges", "method": {"name": "r²SCAN+rVV10, with Bader's analysis of the density", "program": "our DFT code", "known_error": "In our tests on over 100 crystals, our DFT code's and VASP's mean charges of an element differed by 0.01 e in the median, and by about 0.3 e at most, in perchlorates, where our DFT code's match a calculation with all the electrons."}, "notes": ["A Bader charge is not an oxidation state: in a salt it's usually smaller, and in an alloy it also counts how the atoms share the space.", "Our own script averages the atoms' charges, and gives any maximum of the density on a bond between two like atoms of a non-metal or metalloid to those atoms.", "The values leave out spin–orbit coupling.", "The remaining notes are on the crystal's structure and ground state.", "In a crystal of molecules, the gap in r²SCAN+rVV10 was typically 35 to 45% narrower than by G₀W₀ in our tests."], "structure": {"cell": {"a": 5.355, "b": 8.345, "c": 9.987, "alpha": 109.59, "beta": 98.42, "gamma": 90.85}, "sites": [["Xe", "1a", 0, 0, 0], ["Te", "2i", 0.2333, 0.3996, 0.2559], ["Te", "2i", 0.2647, 0.0994, 0.7362], ["O", "2i", 0.2382, 0.9602, 0.85], ["O", "2i", 0.2731, 0.1678, 0.1513], ["F", "2i", 0.0587, 0.9718, 0.3634], ["F", "2i", 0.0835, 0.6108, 0.8521], ["F", "2i", 0.0862, 0.3397, 0.3897], ["F", "2i", 0.1295, 0.2771, 0.8671], ["F", "2i", 0.1972, 0.6237, 0.3592], ["F", "2i", 0.2999, 0.2368, 0.6295], ["F", "2i", 0.3977, 0.925, 0.6046], ["F", "2i", 0.3803, 0.4738, 0.1294], ["F", "2i", 0.4133, 0.8214, 0.1633], ["F", "2i", 0.4506, 0.5907, 0.639]], "relaxed_in": "r²SCAN+rVV10", "starting_structure": "a calculated one from the Materials Cloud three-dimensional crystals database, as copied in the data set Massive Atomic Diversity"}, "values": {"mean_charges_e": {"Xe": 2.01, "Te": 3.78, "O": -1.02, "F": -0.65}, "mean_basin_volumes_Å3": {"Xe": 19.6, "Te": 7.8, "O": 14.5, "F": 15.3}}, "ground_state": {"method": "r²SCAN+rVV10", "program": "our DFT code", "energy_above_hull_meV_per_atom": 125, "magnetic_order": "none"}, "run_times": {"this_property": ["Our DFT code, r²SCAN+rVV10 single point with Bader charges (29 atoms, 96 k-points): 65 s on 16 vCPUs (Intel Xeon)."]}}